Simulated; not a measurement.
{"step": "Rh(acac)* → Rh* + acac*", "abbreviations": {"acac": "acetylacetonate, C5H7O2"}, "face": "Rh(111)", "about": "Part of a network of reactions for the thermal atomic layer deposition of Rh on itself. The slab was cut from the crystal at rev-vdW-DF2's lattice (a = 3.811 Å), and is 6.6 Å thick, with its lowest 50% of atoms held. In rev-vdW-DF2's tests of this slab with Cl, CO and an adatom, a finer k-mesh than the energies' moved an energy of adsorption by up to 0.01 eV (0.6%), a wider cell (where the site was the same) by 0.04 eV (2.1%), and more held layers by 0.06 eV (3.0%), where the percentages are of those energies' mean size. The clean slab has no moment in rev-vdW-DF2, but r²SCAN+rVV10 has a magnetic state that is 3 meV an atom lower, which isn't used.", "method": "Plane-wave PAW DFT in our DFT code. rev-vdW-DF2 made the structures and vibrations, from starts that learned potentials proposed, and r²SCAN+rVV10, optB88-vdW and RPBE are single points on those structures. optB88-vdW is close kin to rev-vdW-DF2, so their agreement shows little, and RPBE has no dispersion, so it binds large fragments too weakly. A star marks what is adsorbed. Each fragment is alone in its cell on a clean face, where a film that grows is crowded and rough. Energies are electronic, with no zero-point energy unless they say so. The slab is Rh64, with its lowest 32 atoms held, in a cell of 1.01 nm² by 25 Å, with a dipole correction. Its k-mesh is 2×2 shifted for structures and 3×3 shifted for energies, which are extrapolated from a Gaussian smearing of 0.2 eV. Each energy had a search for lower electronic states. rev-vdW-DF2's also tested for a magnet, and the other methods have spin only where it found one. Wavenumbers are with the slab held still, so by the reduced mass the stretch of a bond to one of its atoms is too low, by up to about half where that atom is much the lighter. Reactants and products are each at their lowest found, and apart, from runs that aren't among those timed here. Atoms count as bonded within 1.22 times the sum of their covalent radii plus 0.1 Å, and hollows of different stacking aren't told apart.", "search": "The learned potential PET-MAD began 32 scans, and refined the lowest, which it also tried at 24 other places. Another learned potential climbed from 32 copies of the lowest tops. DFT tried 2 of the lowest paths, and a lower one may exist. Moves between sites and conformers are taken to be faster than the step. One calculator jumped between all these structures, which is the likely cause of any warning on its trajectory's energy.", "known_errors": ["Against 15 barriers of small molecules on Ru, Rh, Ir and NiAl, derived from measurements (three are those of functionals that match molecular beams, one of them RPBE), the mean absolute error was 0.41 eV (46% of the mean size) in rev-vdW-DF2, 0.50 (55%) in r²SCAN+rVV10, 0.35 (39%) in optB88-vdW and 0.16 (18%) in RPBE. On average rev-vdW-DF2 put the 7 from the gas 0.56 eV (77%) too low, the 5 splittings on the surface 0.29 eV (31%) too low and the 3 recombinations 0.28 eV (22%) too high. In rev-vdW-DF2, 29 differences between them of over 0.2 eV (0.87 on average) were 58% off, and 86% had the right sign. So rev-vdW-DF2 missed our pass mark (0.2 eV and 25%, with differences under 50% off and 85% right in sign). RPBE met it. Trends between faces are barely tested. No measured case had a halogen, a precursor or a large ligand, or was on Mo or a silicide.", "In all 26 whole reactions that were checked against tabulated enthalpies (of metal halides, carbonyls and RuO₄), all four methods put the way from the gaseous precursor to the film too far uphill, by a mean 1.6 to 1.9 eV a molecule (47% to 57% of the mean size). Their spread doesn't show this error, and how it's shared among the steps is unknown.", "A random 162 steps were searched again on PET-MAD alone, about three times as hard and from another seed. In rev-vdW-DF2 its top was over 0.1 eV lower (about 14% of a typical barrier) in 24, and that much higher in 11. Only 10 of the lower ones were converged saddles that lead to the products, and those were at most 0.5 eV lower.", "As a test of the program alone, VASP made r²SCAN+rVV10 single points on the same structures for 1099 steps of smaller fragments without spin. Its barriers differed from our DFT code's by a mean 0.004 eV (0.6% of their mean size), and by at most 0.03."], "outcome": "The top is a saddle that was converged on DFT's forces, with a negative curvature along its mode. DFT relaxations from its two sides gave the structures before and after it. Those could stop at 0.05 eV/Å, so either may be a shelf and no true minimum.", "top_above_the_reactants_eV": {"r²SCAN+rVV10": 0.44, "optB88-vdW": 0.59, "RPBE": 0.86}, "reaction_energy_eV": {"rev-vdW-DF2": 0.14, "r²SCAN+rVV10": 0.08, "optB88-vdW": 0.23, "RPBE": 0.51, "range": "0.43 eV, 179% of their mean size (0.15 eV without RPBE)", "signs": "agree"}, "rates": {"about": "By transition-state theory, at kT/h over the highest in free energy of the top and the two sides, with no tunnelling, diffusion or count of equivalent paths. Where two fragments meet, a constant is per site, and is to be multiplied by both coverages. The adsorbate's atoms vibrate harmonically on a rigid slab, with imaginary modes and those under 50 cm⁻¹ raised to that, which understates the entropy of what is loosely bound.", "°C": [200, 300, 400], "forward": {"rev-vdW-DF2_zero_point_change_to_the_top_eV": -0.04, "rev-vdW-DF2_prefactor_over_the_top_at_300_°C_per_s": "8.7e+11", "log10_rate_constant_per_s": {"rev-vdW-DF2": [6.4, 7.4, 8.1], "r²SCAN+rVV10": [7.6, 8.4, 8.9], "optB88-vdW": [6.0, 7.1, 7.8], "RPBE": [3.1, 4.7, 5.8], "range": [4.5, 3.7, 3.1], "range_without_RPBE": [1.6, 1.3, 1.1]}}, "backward": {"rev-vdW-DF2_zero_point_change_to_the_top_eV": -0.01, "rev-vdW-DF2_prefactor_over_the_top_at_300_°C_per_s": "1.6e+13", "log10_rate_constant_per_s": {"rev-vdW-DF2": [8.9, 9.7, 10.2], "r²SCAN+rVV10": [9.4, 10.1, 10.6], "optB88-vdW": [9.4, 10.1, 10.6], "RPBE": [9.5, 10.1, 10.6], "range": [0.6, 0.4, 0.4], "range_without_RPBE": [0.5, 0.4, 0.4]}}}, "in_rev-vdW-DF2": {"apart": {"Rh(acac)*": "Rh to 3 Rh; C to 1 Rh", "Rh*": "Rh to 3 Rh", "acac*": "C to 1 Rh (×3); O to 2 Rh; O to 1 Rh"}, "along_the_path": {"before": {"eV_against_the_top_on_the_structures_mesh": -0.46, "parting_Rh1–O15_Å": 1.91, "bonded": "Rh to 3 Rh; O to 1 Rh; C to 1 Rh (×2)"}, "top": {"eV_against_the_top_on_the_structures_mesh": 0.0, "parting_Rh1–O15_Å": 2.63, "bonded": "Rh to 3 Rh; C to 1 Rh (×3); O to 1 Rh (×2)"}, "after": {"eV_against_the_top_on_the_structures_mesh": -0.25, "parting_Rh1–O15_Å": 3.75, "bonded": "Rh to 3 Rh; C to 1 Rh (×3); O to 2 Rh (×2)"}}, "at_the_top": {"bonds_to_the_slab_Å": {"Rh1–Rh(s)": [2.45, 2.45, 2.49], "C6–Rh(s)": [2.48], "O7–Rh(s)": [2.08], "C8–Rh(s)": [2.17], "C10–Rh(s)": [2.36], "O15–Rh(s)": [2.15]}, "own_bonds_Å": {"C2–C6": 1.51, "C6–O7": 1.3, "C6–C8": 1.45, "C8–C10": 1.48, "C10–C11": 1.51, "C10–O15": 1.29}, "bader_charge_e": -0.5, "bader_charges_e": {"Rh1": 0.1, "C2": 0.01, "C6": 0.71, "O7": -1.05, "C8": -0.11, "C10": 0.71, "C11": 0.0, "O15": -1.06}, "work_function_eV": {"clean": 5.43, "with_it": 4.33}, "d_band_centre_of_the_bonded_atoms_when_clean_eV": -1.77, "largest_move_of_a_slab_atom_Å": 0.16, "wavenumbers_cm-1": "30 57 81 85 97 111 127 188 189 204 217 243 253 296 361 406 440 496 563 602 818 860 886 953 972 984 985 1133 1177 1303 1335 1338 1358 1394 1403 1406 1411 1421 2903 2913 2971 2974 3010 3023 3036", "structure_Å": "Rh1 0.00 0.00 1.87; C2 -3.33 5.56 3.11; H3 -2.84 6.46 2.71; H4 -4.42 5.70 3.08; H5 -3.02 5.44 4.16; C6 -2.90 4.34 2.34; O7 -1.63 4.25 2.07; C8 -3.82 3.23 2.23; H9 -4.81 3.40 2.67; C10 -3.37 1.83 2.32; C11 -4.30 0.84 3.01; H12 -4.16 0.97 4.10; H13 -4.03 -0.19 2.74; H14 -5.36 1.03 2.77; O15 -2.12 1.52 2.22; Rh(s) -1.33 -0.87 0.00; Rh(s) 1.50 -0.84 0.06; Rh(s) 0.12 1.58 0.00; Rh(s) -3.98 3.87 0.16; Rh(s) -1.24 3.89 0.06; Rh(s) -2.60 1.48 0.12"}}, "doubts": ["Some of these results are doubtful; see the notes after them."], "notes_on_the_results": {"doubts": ["On a rigid slab the saddle has no imaginary mode, so its lowest one is left out of the rates."]}, "run_times": ["a search for a fragment's poses with the learned potential PET-MAD (79 atoms): 272 s on 16 vCPUs (AMD EPYC).", "a search for a step's saddles with the learned potential PET-MAD, 2 runs (79 atoms): 1,077 to 1,293 s each on 16 vCPUs (AMD EPYC).", "rev-vdW-DF2 search for a saddle and its ends in our DFT code, with the learned potential PET-MAD choosing the steps, 2 runs (79 atoms): 221 to 810 s each on 16 vCPUs (AMD EPYC).", "rev-vdW-DF2 relaxation of a slab in our DFT code (64 atoms): 27 s on 16 vCPUs (AMD EPYC).", "rev-vdW-DF2 single point on a slab in our DFT code, with a search for lower electronic states, 3 runs (64 to 79 atoms): 18 to 318 s each on 16 vCPUs (AMD EPYC).", "r²SCAN+rVV10 single point on a slab in our DFT code, with a search for lower electronic states, 2 runs (64 to 79 atoms): 101 to 122 s each on 16 vCPUs (AMD EPYC).", "optB88-vdW single point on a slab in our DFT code, with a search for lower electronic states, 2 runs (64 to 79 atoms): 40 to 44 s each on 16 vCPUs (AMD EPYC).", "RPBE single point on a slab in our DFT code, with a search for lower electronic states, 2 runs (64 to 79 atoms): 29 to 46 s each on 16 vCPUs (AMD EPYC).", "searches for saddles and their ends with a learned potential, and not DFT (79 atoms): 18 s on one shared H100.", "rev-vdW-DF2 force constants of an adsorbate by finite differences in our DFT code, 3 runs (79 atoms): 419 to 497 s each on 16 vCPUs (AMD EPYC)."]}